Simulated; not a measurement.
{"formula": "BaZr(IO3)6", "space_group": "P-1", "property": "relaxed structure and formation energy", "method": {"name": "r²SCAN", "program": "our DFT code", "known_error": "On oxides and halides in our tests, it missed measured formation enthalpies by 0.07 eV per atom and volumes by 1% on average. Its competing phases and elements may have used any of our builds. Put on one zero, their energies agreed within 0.13 meV per atom in nine of ten, but about one magnetic run in fifty ended in another state."}, "notes": ["A learned potential took the relaxation's first steps, and DFT finished it. No distortion of lower symmetry was looked for, except any that an order of spins or orbitals brings, so the crystal may be unstable against one.", "The values with spin–orbit coupling rest on a further run, with no atom moved. All the others leave it out. In our tests on six compounds, our DFT code and VASP differed by 0.01 eV per atom on average in the coupling's effect on the formation energy.", "The hull is built from a list of measured and predicted phases of these elements, in the same method. Most of those were relaxed by a learned potential and then loosely by DFT, which in a few left the potential's cell as it was.", "In our tests the cohesive energies of 22 transition metals missed by 0.4 eV per atom on average, and a compound carries its elements' errors in proportion.", "A label such as I1 counts that element's sites, in the structure's order.", "Our list of phases has no other structure of this formula, so none was compared.", "The gap in r²SCAN is typically 20 to 30% too narrow, by our tests."], "values": {"formation_energy_eV_per_atom": -0.976, "energy_above_hull_meV_per_atom": 0, "cohesive_energy_eV_per_atom": 3.53, "band_gap_eV": 3.85, "gap_is_direct": false, "least_direct_gap_eV": 3.88, "density_g_per_cm3": 4.83, "volume_Å3_per_atom": 16.9, "magnetic_order": "none", "formation_energy_with_spin_orbit_eV_per_atom": -0.962, "band_gap_with_spin_orbit_eV": 3.8, "least_direct_gap_with_spin_orbit_eV": 3.82, "dimensions_of_bonding": 3, "is_polar": false, "nearest_neighbours_Å": {"I–O": 1.78, "Zr–O": 2.06, "Ba–O": 2.71}, "neighbours": {"Ba": "10 O at 2.71 to 3.15 Å", "Zr": "7 O at 2.06 to 2.22 Å [ZrO₇ pentagonal bipyramid]", "I1, I2, I3, I5 and I6": "3 O at 1.79 to 1.86 Å [IO₃ trigonal pyramid]", "I4": "4 O (3 at 1.78 to 1.87 and 1 at 2.35 Å) [IO₃ trigonal pyramid]", "O1 and O11": "1 I at 1.78 to 1.79 Å", "O2, O9, O12, O13, O14, O15 and O16": "1 I at 1.82 to 1.87 Å and 1 Zr at 2.06 to 2.22 Å (I–O–Zr 122 to 156°)", "O3, O5, O6, O7 and O8": "1 I at 1.79 to 1.81 Å and 1 Ba at 2.71 to 2.99 Å", "O4 and O17": "1 I at 1.81 Å and 2 Ba at 2.83 to 3.15 Å", "O10": "2 I at 1.81 and 2.35 Å (136° apart)", "O18": "1 I at 1.82 Å and 1 Ba at 3.05 Å"}, "lowest_mixture_of_other_formulas": [{"formula": "Zr(IO3)4", "space_group": "P4/n", "share_of_atoms": 0.654, "formation_energy_eV_per_atom": -0.89, "structure_is_from": "the Materials Project"}, {"formula": "Ba(IO3)2", "space_group": "C2/c", "share_of_atoms": 0.346, "formation_energy_eV_per_atom": -1.139, "structure_is_from": "the Materials Project"}], "energy_above_that_mixture_meV_per_atom": 0}, "measured": ["Measured at 298 K: a = 7.750 Å, b = 7.766 Å, c = 14.751 Å, α = 91.13°, β = 102.97° and γ = 90.85° (Ahn et al., Dalton Transactions, 2014; COD 7031395). The relaxed volume is 1.6% larger. In the measured cell, the relaxed fractional coordinates put every atom within 0.08 Å of its measured place.", "Measured: volume 16.63 Å³/atom (298 K, diffraction)."], "structure": {"cell": {"a": 7.807, "b": 7.81, "c": 14.816, "alpha": 90.86, "beta": 103.24, "gamma": 91.25}, "sites": [["Ba", "2i", 0.1866, 0.0519, 0.3957], ["Zr", "2i", 0.388, 0.4887, 0.8105], ["I", "2i", 0.0328, 0.5323, 0.3464], ["I", "2i", 0.153, 0.1043, 0.8438], ["I", "2i", 0.2168, 0.2446, 0.1289], ["I", "2i", 0.3087, 0.7439, 0.0175], ["I", "2i", 0.3361, 0.8463, 0.6516], ["I", "2i", 0.4666, 0.3347, 0.5796], ["O", "2i", 0.0783, 0.7448, 0.0109], ["O", "2i", 0.1066, 0.4092, 0.7665], ["O", "2i", 0.1198, 0.0516, 0.7216], ["O", "2i", 0.1466, 0.8731, 0.5573], ["O", "2i", 0.1473, 0.3607, 0.3076], ["O", "2i", 0.1748, 0.0583, 0.1924], ["O", "2i", 0.1942, 0.7053, 0.3543], ["O", "2i", 0.2382, 0.3486, 0.5197], ["O", "2i", 0.2445, 0.6577, 0.7013], ["O", "2i", 0.2538, 0.9035, 0.881], ["O", "2i", 0.2812, 0.1431, 0.033], ["O", "2i", 0.319, 0.584, 0.9269], ["O", "2i", 0.3599, 0.2312, 0.8582], ["O", "2i", 0.358, 0.5768, 0.1083], ["O", "2i", 0.4458, 0.3576, 0.6989], ["O", "2i", 0.4433, 0.2935, 0.1988], ["O", "2i", 0.4817, 0.1038, 0.5796], ["O", "2i", 0.4784, 0.7324, 0.5912]], "relaxed_in": "r²SCAN", "before_relaxation": {"source": "a measured one from the Crystallography Open Database", "space_group": "P-1", "cell": {"a": 7.75, "b": 7.766, "c": 14.751, "alpha": 91.13, "beta": 102.97, "gamma": 90.85}, "sites": [["Ba", "2i", 0.1883, 0.0492, 0.3959], ["Zr", "2i", 0.3838, 0.4914, 0.8108], ["I", "2i", 0.0366, 0.5318, 0.3455], ["I", "2i", 0.152, 0.1062, 0.8439], ["I", "2i", 0.2213, 0.2409, 0.1311], ["I", "2i", 0.3064, 0.7415, 0.0199], ["I", "2i", 0.3333, 0.8459, 0.6513], ["I", "2i", 0.4599, 0.3371, 0.5801], ["O", "2i", 0.0772, 0.7444, 0.0136], ["O", "2i", 0.1006, 0.412, 0.7683], ["O", "2i", 0.118, 0.0547, 0.7224], ["O", "2i", 0.1432, 0.8745, 0.5572], ["O", "2i", 0.1541, 0.358, 0.3072], ["O", "2i", 0.1818, 0.0555, 0.1928], ["O", "2i", 0.1976, 0.7037, 0.3531], ["O", "2i", 0.2318, 0.3551, 0.5203], ["O", "2i", 0.2403, 0.661, 0.7032], ["O", "2i", 0.2505, 0.9039, 0.8804], ["O", "2i", 0.282, 0.1423, 0.0333], ["O", "2i", 0.3183, 0.5831, 0.9293], ["O", "2i", 0.3582, 0.2337, 0.8599], ["O", "2i", 0.3611, 0.5761, 0.1097], ["O", "2i", 0.4405, 0.3586, 0.7003], ["O", "2i", 0.4478, 0.2947, 0.1992], ["O", "2i", 0.4765, 0.1059, 0.5789], ["O", "2i", 0.4778, 0.728, 0.5914]]}}, "notes_on_the_results": {"notes": ["Through its 10 O, Ba shares edges with 2 Ba and 1 I, and corners with 8 I. Through its 7 O, Zr shares corners with 7 I. Through its 3 to 4 O, each I shares an edge with 0 to 1 Ba, and corners with 0 to 3 Ba, 1 to 2 Zr and 0 to 1 I (I–O–I 136°).", "The formation energy is relative to bcc Ba, ω-Zr (lower in r²SCAN than its usual form), solid I₂ and O₂ molecules.", "The relaxed crystal is itself among the listed phases, and the Materials Project or the COD lists a sample in its space group.", "No moments survive from a start with parallel spins.", "The band gap is indirect, from a point near k = (0.02, −0.16, 0.18) to the zone-boundary point k = (0, 0.5, −0.5). The least direct gap lies at a point near k = (0.17, −0.5, 0.33). Here k is in the reciprocal axes of the conventional cell."]}, "run_times": {"relaxation_and_ground_state": ["The learned potential PET-MAD, first guess at the structure, which DFT may not use (52 atoms): 25 s on 4 vCPUs (AMD EPYC).", "Our DFT code, r²SCAN single point, 3 runs (52 atoms): from 12 s (9 k-points) to 57 s (50 k-points) on 16 vCPUs (Intel Xeon), summing to 88 s.", "Our DFT code, r²SCAN relaxation (52 atoms, 12 k-points, 9 steps): 34 s on 16 vCPUs (Intel Xeon).", "Our DFT code, r²SCAN single point with band energies, 2 runs (52 atoms, 12 k-points): 45 s (bands at 38 k-points) and 62 s (bands at 60 k-points) on 16 vCPUs (Intel Xeon).", "Our DFT code, r²SCAN+SOC single point with band energies (52 atoms, 9 k-points, bands at 14 k-points): 52 s on 16 vCPUs (Intel Xeon).", "Together these used 77 vCPU-minutes."]}}